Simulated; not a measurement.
{"material": "amorphous Zn₀.₆Y₀.₄O₀.₇₃N₀.₃₁ on InGaSb₂", "family": "amorphous insulators on silicon, germanium and other cubic channels", "design": {"channel": "InGaSb2", "host": "Zn", "guest": "Y", "share": 0.4, "nitrogen": 0.3}, "what": "one cell of amorphous Zn₀.₆Y₀.₄O₀.₇₃N₀.₃₁", "formula": "Y24Zn36N18O45", "method": "Quenched from the melt with the learned potential PET-MAD, which also gave the vibrations, and relaxed with its cell in r²SCAN (our DFT code). The gap with vibrations is from one snapshot, so its difference from the gap at rest is noisy. A gap is at Γ. It passes over one filled level for every 20 anions, and up to as many empty ones that are spread over fewer than ten atoms. The optical permittivity is from r²SCAN in VASP.", "check_against_measurements": {"summary": "This method failed its check, against internal photoemission from one group on 12 channels and photoemission from seven groups on silicon. Between channels, a change in the insulator's conduction edge over the channel's valence edge was 0.68 eV off (root mean square), where 0.5 was allowed and predicting no change gives 0.70. A change of insulator was 0.69 eV off for electrons, against 0.64, and 0.87 for holes, against 0.92. Without silica, both were about twice as far off as predicting no change. Against internal photoemission, the conduction edges of insulators other than silica lay 0.5 eV too low on silicon, on average, and 0.5 eV too high on germanium. Barriers for holes were 0.7 eV too high on average, and Al₂O₃'s and HfO₂'s on silicon 0.9 to 2.3 eV too high. Nine of the alloy channels weren't compared, SiGe among them. The channel's gap, which the barrier for electrons subtracts, is unchecked, as are the density, the permittivity and the bonds.", "properties": {}}, "caveats": ["By our own rule, a cell is partly crystallised if its cations' strongest Bragg peak is over half a perfect crystal's. Glassy ones have 0.15 to 0.4 of it, and some lie between.", "The hybrid's gaps of these glasses can miss those of real films by about 2 eV either way. Silica's is 9.9 eV against a measured 8.9 (Afanas'ev and Stesmans, 2000)."], "quench_ps": 14.7, "partly_crystallised": false, "density_g_cm3": 5.151, "optical_permittivity_zz": 4.677, "gap_ev": {"r2scan": 1.738, "hse06": 2.603, "dielectric_dependent_pbe0": 3.047, "dielectric_dependent_pbe0_with_vibrations": 2.985}, "cations": {"Y": {"anions_around": 6.0, "median_bond_angstrom": 2.304}, "Zn": {"anions_around": 3.361, "median_bond_angstrom": 1.982}}, "largest_force_left_ev_angstrom": 0.056, "structure_from_learned_potential": {"lattice_angstrom": [[12.066, 0.0, 0.0], [0.0, 12.066, 0.0], [0.0, 0.0, 12.066]], "sites_fractional": [["O", 0.3636, 0.6028, 0.2028], ["Zn", 0.054, 0.36, 0.8245], ["O", 0.0086, 0.2032, 0.777], ["Zn", 0.008, 0.6682, 0.0539], ["Zn", 0.0738, 0.7407, 0.6133], ["Y", 0.6525, 0.6806, 0.702], ["Y", 0.6658, 0.6836, 0.0918], ["O", 0.3755, 0.1093, 0.1237], ["N", 0.0039, 0.0849, 0.3822], ["Zn", 0.6305, 0.1813, 0.9004], ["Zn", 0.1032, 0.3621, 0.3684], ["Y", 0.4059, 0.2855, 0.3996], ["Zn", 0.8434, 0.0684, 0.368], ["Zn", 0.2212, 0.8871, 0.8562], ["O", 0.7756, 0.4837, 0.4344], ["O", 0.0858, 0.3133, 0.2149], ["Y", 0.4455, 0.4586, 0.619], ["O", 0.6014, 0.9745, 0.4846], ["Y", 0.6197, 0.6166, 0.4422], ["O", 0.8656, 0.0498, 0.6602], ["O", 0.7971, 0.5547, 0.7592], ["Y", 0.896, 0.7586, 0.2479], ["Y", 0.0399, 0.1655, 0.9601], ["Zn", 0.203, 0.5518, 0.2191], ["Y", 0.6605, 0.9036, 0.3227], ["Zn", 0.1303, 0.1566, 0.4657], ["Y", 0.6805, 0.3468, 0.5025], ["Zn", 0.7648, 0.387, 0.7805], ["O", 0.4728, 0.4979, 0.4143], ["O", 0.518, 0.2863, 0.5548], ["Zn", 0.494, 0.7284, 0.8985], ["O", 0.4406, 0.3554, 0.7761], ["Y", 0.9024, 0.9151, 0.7615], ["O", 0.5182, 0.7187, 0.5821], ["O", 0.1301, 0.1069, 0.1103], ["N", 0.1933, 0.1061, 0.6129], ["O", 0.535, 0.8825, 0.8785], ["Y", 0.36, 0.7285, 0.6823], ["O", 0.247, 0.1749, 0.336], ["N", 0.0861, 0.7872, 0.3478], ["N", 0.2077, 0.8141, 0.6095], ["O", 0.6232, 0.5008, 0.6058], ["Y", 0.988, 0.4454, 0.1236], ["Y", 0.8582, 0.5398, 0.5837], ["Zn", 0.7981, 0.4919, 0.2777], ["Zn", 0.4832, 0.8619, 0.5073], ["O", 0.7201, 0.8668, 0.7129], ["Zn", 0.2086, 0.813, 0.4491], ["O", 0.3069, 0.3584, 0.5359], ["O", 0.2253, 0.2675, 0.9612], ["O", 0.9313, 0.783, 0.6518], ["O", 0.5083, 0.9398, 0.2139], ["O", 0.9402, 0.5807, 0.2729], ["Zn", 0.7289, 0.2543, 0.2386], ["Zn", 0.4612, 0.9961, 0.7835], ["O", 0.9809, 0.3455, 0.9648], ["Zn", 0.8253, 0.2806, 0.009], ["Y", 0.5278, 0.4633, 0.8954], ["Zn", 0.3237, 0.5424, 0.4178], ["O", 0.0263, 0.5975, 0.5497], ["N", 0.179, 0.3942, 0.7414], ["O", 0.5877, 0.5119, 0.0596], ["N", 0.7146, 0.0926, 0.2611], ["Zn", 0.142, 0.8235, 0.1962], ["O", 0.4914, 0.6087, 0.7865], ["Y", 0.4609, 0.9439, 0.0343], ["O", 0.8236, 0.3566, 0.6387], ["O", 0.4772, 0.1283, 0.3425], ["N", 0.5785, 0.1095, 0.7673], ["N", 0.814, 0.3653, 0.1664], ["O", 0.3506, 0.8711, 0.398], ["O", 0.3049, 0.7492, 0.8668], ["Zn", 0.8429, 0.8133, 0.5232], ["O", 0.7425, 0.8357, 0.1652], ["N", 0.0747, 0.967, 0.859], ["N", 0.177, 0.513, 0.3685], ["Zn", 0.2151, 0.2627, 0.6443], ["Y", 0.3008, 0.6399, 0.0219], ["Zn", 0.1056, 0.0725, 0.7391], ["O", 0.3112, 0.5819, 0.5847], ["Y", 0.3405, 0.0227, 0.2906], ["O", 0.5567, 0.764, 0.3586], ["O", 0.3639, 0.4848, 0.9631], ["N", 0.0029, 0.8203, 0.1103], ["O", 0.6095, 0.0758, 0.032], ["Zn", 0.8185, 0.6059, 0.9007], ["Y", 0.5129, 0.4702, 0.226], ["Y", 0.4163, 0.7726, 0.2455], ["O", 0.6055, 0.3277, 0.3272], ["Zn", 0.302, 0.1487, 0.912], ["Y", 0.6868, 0.0309, 0.6333], ["Y", 0.2591, 0.2553, 0.1502], ["Y", 0.1584, 0.4717, 0.573], ["N", 0.6972, 0.3348, 0.9137], ["O", 0.749, 0.1711, 0.5029], ["N", 0.3313, 0.0028, 0.9014], ["Zn", 0.622, 0.1253, 0.4071], ["Y", 0.9267, 0.2129, 0.6014], ["Zn", 0.012, 0.9266, 0.3836], ["N", 0.8527, 0.5948, 0.0496], ["Zn", 0.006, 0.9012, 0.9832], ["N", 0.065, 0.309, 0.5132], ["N", 0.1347, 0.573, 0.0782], ["Zn", 0.2812, 0.3981, 0.8605], ["Zn", 0.7382, 0.455, 0.0533], ["O", 0.6731, 0.6999, 0.901], ["Y", 0.7714, 0.0072, 0.0842], ["Zn", 0.0553, 0.1495, 0.2476], ["O", 0.377, 0.3549, 0.2326], ["O", 0.8849, 0.1361, 0.0389], ["Zn", 0.2633, 0.9664, 0.6175], ["Zn", 0.5482, 0.1073, 0.1893], ["O", 0.7539, 0.6837, 0.5464], ["O", 0.4114, 0.9142, 0.6544], ["Zn", 0.0581, 0.6248, 0.3827], ["Zn", 0.2333, 0.996, 0.06], ["Zn", 0.508, 0.2295, 0.7017], ["O", 0.4863, 0.748, 0.0624], ["N", 0.2846, 0.8744, 0.1489], ["O", 0.6637, 0.5905, 0.2564], ["Zn", 0.6906, 0.865, 0.8737], ["O", 0.8281, 0.9178, 0.9317], ["N", 0.8435, 0.8873, 0.3854]]}, "structure_after_r2scan": {"lattice_angstrom": [[12.131, -0.114, -0.083], [-0.114, 12.067, 0.021], [-0.083, 0.021, 12.025]], "sites_fractional": [["O", 0.3624, 0.6015, 0.2042], ["Zn", 0.0567, 0.3607, 0.8255], ["O", 0.0095, 0.2019, 0.7766], ["Zn", 0.0078, 0.6673, 0.05], ["Zn", 0.0726, 0.7439, 0.6156], ["Y", 0.6495, 0.6815, 0.703], ["Y", 0.6599, 0.685, 0.0913], ["O", 0.3705, 0.107, 0.1218], ["N", 0.0074, 0.0786, 0.3775], ["Zn", 0.6296, 0.1866, 0.9023], ["Zn", 0.102, 0.3578, 0.3668], ["Y", 0.4057, 0.2837, 0.4004], ["Zn", 0.8502, 0.0604, 0.3585], ["Zn", 0.2217, 0.8869, 0.8537], ["O", 0.775, 0.4892, 0.439], ["O", 0.087, 0.3098, 0.2113], ["Y", 0.4437, 0.4587, 0.6191], ["O", 0.6074, 0.9722, 0.4836], ["Y", 0.6192, 0.6168, 0.4425], ["O", 0.8691, 0.0461, 0.657], ["O", 0.7936, 0.5601, 0.7625], ["Y", 0.8913, 0.7513, 0.2417], ["Y", 0.0355, 0.1663, 0.9594], ["Zn", 0.2021, 0.5522, 0.2188], ["Y", 0.6621, 0.9009, 0.3213], ["Zn", 0.129, 0.1528, 0.4656], ["Y", 0.6803, 0.3507, 0.5074], ["Zn", 0.7644, 0.3925, 0.7823], ["O", 0.4721, 0.4954, 0.4144], ["O", 0.5167, 0.2894, 0.556], ["Zn", 0.4879, 0.7319, 0.8976], ["O", 0.4399, 0.3543, 0.778], ["Y", 0.9012, 0.9118, 0.7617], ["O", 0.5166, 0.7181, 0.5808], ["O", 0.1273, 0.1045, 0.1069], ["N", 0.195, 0.1053, 0.6134], ["O", 0.5357, 0.885, 0.8815], ["Y", 0.3596, 0.7285, 0.68], ["O", 0.2508, 0.1717, 0.3352], ["N", 0.0895, 0.783, 0.3482], ["N", 0.2077, 0.8162, 0.6136], ["O", 0.6213, 0.5025, 0.6096], ["Y", 0.9883, 0.445, 0.1262], ["Y", 0.8584, 0.5493, 0.5893], ["Zn", 0.7978, 0.4897, 0.2814], ["Zn", 0.4862, 0.8624, 0.5068], ["O", 0.7203, 0.8669, 0.7148], ["Zn", 0.2101, 0.8144, 0.4522], ["O", 0.306, 0.3573, 0.5347], ["O", 0.2226, 0.264, 0.959], ["O", 0.9286, 0.7744, 0.6551], ["O", 0.5088, 0.9407, 0.2134], ["O", 0.9417, 0.5766, 0.2727], ["Zn", 0.7304, 0.2546, 0.242], ["Zn", 0.4637, 0.9986, 0.7834], ["O", 0.9799, 0.3467, 0.9632], ["Zn", 0.8238, 0.2833, 0.0098], ["Y", 0.5272, 0.4663, 0.8958], ["Zn", 0.3238, 0.5394, 0.415], ["O", 0.0274, 0.5977, 0.5492], ["N", 0.1788, 0.3952, 0.7394], ["O", 0.5878, 0.5103, 0.0621], ["N", 0.7179, 0.0922, 0.2651], ["Zn", 0.1433, 0.8193, 0.1968], ["O", 0.4873, 0.6104, 0.7861], ["Y", 0.4565, 0.9458, 0.0333], ["O", 0.8279, 0.3641, 0.6426], ["O", 0.4828, 0.1299, 0.3426], ["N", 0.5827, 0.1119, 0.7675], ["N", 0.8144, 0.3658, 0.167], ["O", 0.3521, 0.8704, 0.3983], ["O", 0.3066, 0.7486, 0.8664], ["Zn", 0.845, 0.8141, 0.5224], ["O", 0.7405, 0.8371, 0.1623], ["N", 0.0743, 0.9655, 0.858], ["N", 0.1759, 0.5093, 0.3677], ["Zn", 0.2128, 0.2632, 0.6418], ["Y", 0.2995, 0.6368, 0.0202], ["Zn", 0.1042, 0.0725, 0.7374], ["O", 0.3116, 0.5818, 0.5815], ["Y", 0.3449, 0.0221, 0.2912], ["O", 0.5555, 0.7625, 0.3564], ["O", 0.3647, 0.4831, 0.964], ["N", 0.0025, 0.8178, 0.1106], ["O", 0.6064, 0.0813, 0.0347], ["Zn", 0.8165, 0.6146, 0.9035], ["Y", 0.5144, 0.4686, 0.2275], ["Y", 0.4141, 0.7726, 0.245], ["O", 0.6108, 0.3325, 0.3274], ["Zn", 0.2969, 0.1466, 0.9076], ["Y", 0.6881, 0.032, 0.6355], ["Y", 0.2595, 0.2526, 0.1488], ["Y", 0.1574, 0.4717, 0.5703], ["N", 0.6962, 0.3401, 0.9153], ["O", 0.7456, 0.1772, 0.5128], ["N", 0.333, 0.0036, 0.8934], ["Zn", 0.628, 0.1238, 0.4093], ["Y", 0.9234, 0.2159, 0.6038], ["Zn", 0.0142, 0.9198, 0.3794], ["N", 0.8498, 0.5998, 0.0534], ["Zn", 0.0096, 0.8997, 0.9838], ["N", 0.0647, 0.3036, 0.512], ["N", 0.1329, 0.5726, 0.0764], ["Zn", 0.2831, 0.3951, 0.8585], ["Zn", 0.74, 0.4595, 0.0551], ["O", 0.6685, 0.7003, 0.9019], ["Y", 0.7683, 0.0094, 0.0817], ["Zn", 0.0565, 0.1461, 0.2445], ["O", 0.3801, 0.3515, 0.2313], ["O", 0.8824, 0.1393, 0.0411], ["Zn", 0.2692, 0.9687, 0.6213], ["Zn", 0.5528, 0.1071, 0.1915], ["O", 0.7502, 0.6879, 0.5482], ["O", 0.4166, 0.9148, 0.6516], ["Zn", 0.0591, 0.622, 0.3824], ["Zn", 0.2299, 0.9957, 0.061], ["Zn", 0.5074, 0.2298, 0.7024], ["O", 0.4826, 0.7472, 0.063], ["N", 0.2843, 0.8738, 0.1463], ["O", 0.668, 0.5939, 0.2574], ["Zn", 0.6895, 0.8659, 0.8751], ["O", 0.827, 0.9233, 0.9314], ["N", 0.8463, 0.8816, 0.3805]]}, "run_times": ["r²SCAN and HSE06 on the channel's crystal in our DFT code (8 atoms): 296 s on 16 vCPUs (Intel Xeon).", "melt, quench and vibrations of the glass with PET-MAD, 6 runs (123 atoms): 1,977 to 2,168 s each on 4 vCPUs (AMD EPYC).", "r²SCAN relaxation of the glass in our DFT code, 6 runs (123 atoms): 264 to 747 s each on 16 vCPUs (AMD EPYC, Intel Xeon).", "levels of the glass in our DFT code, once with HSE06 and twice with dielectric-dependent PBE0, 6 runs (123 atoms): 520 to 1,004 s each on 16 vCPUs (AMD EPYC, Intel Xeon).", "melt and quench of the insulator on the channel with PET-MAD, 10 runs (303 atoms): 586 to 1,377 s each on 16 vCPUs (AMD EPYC, Intel Xeon).", "r²SCAN relaxation of the stack in our DFT code, 10 runs (303 atoms): 472 to 1,339 s each on 16 vCPUs (AMD EPYC, Intel Xeon)."]}